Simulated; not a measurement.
{"formula": "C22H32CoN2O10", "space_group": "P1", "property": "Bader charges", "method": {"name": "r²SCAN+rVV10, with Bader's analysis of the density", "program": "our DFT code", "known_error": "In our tests on over 100 crystals, our DFT code's and VASP's mean charges of an element differed by 0.01 e in the median, and by about 0.3 e at most, in perchlorates, where our DFT code's match a calculation with all the electrons."}, "notes": ["Sites are numbered by element in the order of the structure's list, and are given only where an element's atoms differ by 0.05 e or more.", "A Bader charge is not an oxidation state: in a salt it's usually smaller, and in an alloy it also counts how the atoms share the space.", "Our own script averages the atoms' charges, and gives any maximum of the density on a bond between two like atoms of a non-metal or metalloid to those atoms.", "The remaining notes are on the crystal's structure and ground state.", "Without a U, the gap in r²SCAN+rVV10 of a compound with moments on an open d shell can be several times too narrow.", "r²SCAN+rVV10 can choose the wrong magnetic order, or give one to a crystal that really has none."], "caution": "The crystal's structure or ground state is in some doubt; see the notes after the results.", "values": {"mean_charges_e": {"N": -1.1, "H": 0.2, "Co": 1.36, "C": 0.32, "O": -1.25}, "charges_of_unlike_sites_e": {"H1": 0.06, "H2": 0.08, "H3": 0.03, "H4": 0.04, "H5": 0.08, "H6": 0.04, "H7": 0.08, "H8": 0.06, "H9": 0.1, "H10": 0.64, "H11": 0.04, "H12": 0.65, "H13": 0.06, "H14": 0.03, "H15": 0.03, "H16": 0.04, "H17": 0.62, "H18": 0.06, "H19": 0.63, "H20": 0.63, "H21": 0.05, "H22": 0.04, "H23": 0.05, "H24": 0.04, "H25": 0.63, "H26": 0.07, "H27": 0.03, "H28": 0.65, "H29": 0.04, "H30": 0.65, "H31": 0.05, "H32": 0.1, "C1": 0.49, "C2": 0.32, "C3": 0.3, "C4": 0.28, "C5": 0.29, "C6": 1.71, "C7": 0.47, "C8": -0.03, "C9": 0.29, "C10": -0.02, "C11": 0.55, "C12": -0.03, "C13": -0.02, "C14": -0.03, "C15": -0.04, "C16": -0.02, "C17": -0.02, "C18": 0.28, "C19": 0.56, "C20": -0.05, "C21": -0.04, "C22": 1.7, "O1": -1.26, "O2": -1.17, "O3": -1.24, "O4": -1.29, "O5": -1.27, "O6": -1.28, "O7": -1.29, "O8": -1.25, "O9": -1.26, "O10": -1.19}, "mean_basin_volumes_Å3": {"N": 8.7, "H": 5.2, "Co": 9.6, "C": 8.9, "O": 16.2}}, "structure": {"cell": {"a": 7.038, "b": 7.329, "c": 11.218, "alpha": 85.43, "beta": 75.92, "gamma": 85.77}, "sites": [["N", "1a", -0.01, -0.0002, 0.0001], ["N", "1a", 0.1714, 0.2119, 0.2982], ["H", "1a", -0.017, 0.2536, 0.9006], ["H", "1a", 0.0896, 0.7446, 0.5975], ["H", "1a", 0.0592, 0.0644, 0.8069], ["H", "1a", 0.1066, 0.1483, 0.4918], ["H", "1a", 0.0997, 0.4726, 0.3751], ["H", "1a", 0.1336, 0.8504, 0.3899], ["H", "1a", 0.1277, 0.785, 0.8847], ["H", "1a", 0.1385, 0.3586, 0.7044], ["H", "1a", 0.2504, 0.4756, 0.2249], ["H", "1a", 0.2807, 0.3704, 0.9927], ["H", "1a", 0.3652, 0.0249, 0.8922], ["H", "1a", 0.3872, 0.5762, 0.4261], ["H", "1a", 0.4096, 0.0239, 0.3075], ["H", "1a", 0.4211, 0.2381, 0.3698], ["H", "1a", 0.3751, 0.8791, 0.6661], ["H", "1a", 0.4693, 0.2215, 0.2075], ["H", "1a", 0.4205, 0.7433, 0.2222], ["H", "1a", 0.5112, 0.7045, 0.8283], ["H", "1a", 0.5516, 0.523, 0.039], ["H", "1a", 0.6186, 0.6621, 0.2545], ["H", "1a", 0.5946, 0.9812, 0.4676], ["H", "1a", 0.6695, 0.2008, 0.8207], ["H", "1a", 0.6917, 0.5026, 0.4735], ["H", "1a", 0.7155, 0.9229, 0.1081], ["H", "1a", 0.7439, 0.4381, 0.0807], ["H", "1a", 0.7131, 0.1427, 0.0287], ["H", "1a", 0.731, 0.941, 0.9471], ["H", "1a", 0.801, 0.5744, 0.88], ["H", "1a", 0.8598, 0.3537, 0.629], ["H", "1a", 0.9072, 0.8121, 0.2808], ["H", "1a", 0.9024, 0.2155, 0.4289], ["H", "1a", 0.9585, 0.7154, 0.0184], ["Co", "1a", 0.0867, 0.0981, 0.1497], ["C", "1a", -0.0018, 0.939, 0.4044], ["C", "1a", 0.0427, 0.1359, 0.413], ["C", "1a", 0.071, 0.1238, 0.8916], ["C", "1a", 0.0741, 0.8105, 0.9823], ["C", "1a", 0.1256, 0.4106, 0.2866], ["C", "1a", 0.2344, 0.7539, 0.0484], ["C", "1a", 0.2829, 0.1571, 0.888], ["C", "1a", 0.2968, 0.3513, 0.689], ["C", "1a", 0.3805, 0.1716, 0.2962], ["C", "1a", 0.3915, 0.2651, 0.7752], ["C", "1a", 0.4052, 0.4353, 0.5799], ["C", "1a", 0.5327, 0.8525, 0.6515], ["C", "1a", 0.5955, 0.267, 0.7535], ["C", "1a", 0.6089, 0.433, 0.557], ["C", "1a", 0.6078, 0.7584, 0.7441], ["C", "1a", 0.6547, 0.91, 0.5397], ["C", "1a", 0.7018, 0.3507, 0.6452], ["C", "1a", 0.7741, 0.002, 0.0221], ["C", "1a", 0.8102, 0.7199, 0.7239], ["C", "1a", 0.8568, 0.873, 0.5209], ["C", "1a", 0.9337, 0.7805, 0.613], ["C", "1a", 0.9516, 0.4542, 0.2306], ["O", "1a", 0.2748, 0.8628, 0.1201], ["O", "1a", 0.2855, 0.2357, 0.0024], ["O", "1a", 0.3033, 0.5163, 0.5004], ["O", "1a", 0.3159, 0.5975, 0.0304], ["O", "1a", 0.4789, 0.6903, 0.2886], ["O", "1a", 0.6878, 0.4764, 0.0106], ["O", "1a", 0.8693, 0.612, 0.2391], ["O", "1a", 0.8959, 0.62, 0.8045], ["O", "1a", 0.8994, 0.3308, 0.1741], ["O", "1a", 0.9187, 0.9412, 0.2978]], "relaxed_in": "r²SCAN+rVV10", "starting_structure": "a measured one from the Crystallography Open Database"}, "ground_state": {"method": "r²SCAN+rVV10", "program": "our DFT code", "energy_above_hull_meV_per_atom": 148, "magnetic_order": "ferromagnetic", "kind_of_order_is_decided_in_this_method": false}, "notes_on_the_results": {"notes": ["The remaining notes are on the crystal's structure and ground state.", "Its volume ends 6% smaller than in the measured structure from which it began. The calculation leaves out thermal and zero-point expansion.", "The magnetic order is undecided, since the lowest states are too close to rank with confidence. The spins lie 7.0 Å or more apart and hardly couple, so they would be paramagnetic at all but the lowest temperatures."]}, "run_times": {"this_property": ["Our DFT code, r²SCAN+rVV10 single point with Bader charges (67 atoms, 90 k-points, spin-polarised): 4.8 min on 16 vCPUs (AMD EPYC)."]}}